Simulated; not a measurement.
{"formula": "Hf3TiRu2", "space_group": "P4/mmm", "property": "plasma frequency and Fermi velocity", "method": {"name": "r²SCAN", "program": "The DFT code and BoltzTraP2 26.3.1", "known_error": "In our tests on 28 metals, its plasma frequencies missed the measured ones by 13% in the median and were mostly too high, most of all in the magnets Fe and FeSn, at 1.7 and 2.6 times the measured."}, "notes": ["BoltzTraP2 interpolated the bands from 1624 irreducible k-points. The sums over the Fermi surface are at 300 K, without spin–orbit coupling. The plasma frequency is Drude's, unscreened. All electrons are taken to have one mean free path λ, which isn't calculated. Correlations that make electrons heavier are left out.", "These are the figures of the magnetic order that is given, and can change much with that order.", "The remaining notes are on the crystal's structure and ground state.", "r²SCAN can give a metal moments that are too large, or that the real one lacks, and can choose the wrong order."], "values": {"plasma_frequency_eV": 3.48, "rms_fermi_velocity_1e5_m_per_s": 3.32, "resistivity_times_mean_free_path_1e-16_ohm_m2": 16.1, "lowest_plasma_frequency_eV": 2.83, "highest_plasma_frequency_eV": 3.76, "resistivity_times_mean_free_path_along_best_axis_1e-16_ohm_m2": 13.3, "resistivity_times_mean_free_path_along_worst_axis_1e-16_ohm_m2": 27.3}, "structure": {"cell": {"a": 3.247, "c": 10.168}, "sites": [["Hf", "1a", 0, 0, 0], ["Hf", "2g", 0, 0, 0.3164], ["Ti", "1d", 0.5, 0.5, 0.5], ["Ru", "2h", 0.5, 0.5, 0.1584]], "relaxed_in": "r²SCAN", "starting_structure": "a calculated one from the Alexandria database"}, "ground_state": {"method": "r²SCAN", "program": "dft", "energy_above_hull_meV_per_atom": 31, "magnetic_order": "antiferromagnetic"}, "notes_on_the_results": {"notes": ["The plasma frequency is 3.76 eV in the ab plane and 2.83 along c, with a root mean square of 3.48. On their own k-mesh, these sums have 0.75 states per eV and atom at the Fermi level.", "The resistivity times λ is 13.3 × 10⁻¹⁶ Ω m² in the ab plane and 27.3 along c, with a harmonic mean of 16.1."]}, "run_times": {"this_property": ["r²SCAN single point with band energies, 12 runs (12 atoms, 512 k-points, spin-polarised): from 43 s (bands at 46 k-points) to 1.9 min (bands at 541 k-points) on 16 vCPUs (AMD EPYC), summing to 16 min.", "BoltzTraP2, band interpolation and Boltzmann transport, 5 runs (12 atoms, 14 bands): from 5 s (46 irreducible k-points) to 21 s (1,624 irreducible k-points) on 4 vCPUs (AMD EPYC), summing to 45 s.", "Together these used 4.4 vCPU-hours."]}}